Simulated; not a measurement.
{"formula": "K3NbSe4", "space_group": "Pnma", "property": "electric field gradients and quadrupole couplings", "method": {"name": "r²SCAN+rVV10", "program": "dft", "known_error": "In our tests on 74 crystals, 83 quadrupole couplings of various elements lay typically 10% from the measured ones, and within 25% four times in five, though small ones can be far off."}, "notes": ["The gradients are for atoms at rest. Vzz is the tensor's principal value of largest size. A coupling is the size of eQVzz/h, for the isotope's tabulated quadrupole moment Q (Stone, IAEA, INDC(NDS)-0833, 2021). A site's number counts its element's sites in the structure's order.", "The remaining notes are on the crystal's structure and ground state.", "The gap in r²SCAN+rVV10 is typically 20 to 30% too narrow, by our tests."], "caution": "Some of these results are doubtful; see the notes after them.", "structure": {"cell": {"a": 9.597, "b": 11.005, "c": 9.659}, "sites": [["K", "4c", 0.1298, 0.25, 0.0886], ["K", "8d", 0.0562, 0.5457, 0.2923], ["Nb", "4c", 0.2122, 0.25, 0.5156], ["Se", "4c", 0.19, 0.25, 0.7624], ["Se", "4c", 0.4824, 0.25, 0.0848], ["Se", "8d", 0.1657, 0.5698, 0.9479]], "relaxed_in": "r²SCAN+rVV10", "starting_structure": "a calculated one from the Materials Project"}, "values": {"sites": {"K1": {"Vzz_1e21_V_per_m2": 1.5, "asymmetry": 0.78, "isotope": "39K", "quadrupole_coupling_size_MHz": 2.18, "highest_NQR_line_MHz": 1.2}, "K2": {"Vzz_1e21_V_per_m2": 1.26, "asymmetry": 0.89, "isotope": "39K", "quadrupole_coupling_size_MHz": 1.83, "highest_NQR_line_MHz": 1.03}, "Nb": {"Vzz_1e21_V_per_m2": -1.29, "asymmetry": 0.82, "Vzz_axis": "along b", "isotope": "93Nb", "quadrupole_coupling_size_MHz": 9.96, "highest_NQR_line_MHz": 1.57}, "Se1": {"Vzz_1e21_V_per_m2": -1.56, "asymmetry": 0.54}, "Se2": {"Vzz_1e21_V_per_m2": -0.82, "asymmetry": 0.96}, "Se3": {"Vzz_1e21_V_per_m2": -0.91, "asymmetry": 0.54}}}, "ground_state": {"method": "r²SCAN+rVV10", "program": "dft", "energy_above_hull_meV_per_atom": 0, "magnetic_order": "none"}, "notes_on_the_results": {"notes": ["By Löwdin's projections, Nb's d orbitals hold 3.97 electrons, and dxy + dx²−y² − (dxz + dyz)/2 − dz² is −0.04, with z along the axis of Vzz. These counts move charge from anions to cations, so they compare only between sites with like neighbours, and to about 0.03 electron. A positive imbalance makes Vzz more positive, but uneven p orbitals, which aren't counted, often outweigh it.", "Where the asymmetry is near 1, Vzz's sign and axis say little."]}, "run_times": {"this_property": ["r²SCAN+rVV10 single point with electric field gradients (32 atoms, 36 k-points): 25 s on 16 vCPUs (AMD EPYC).", "r²SCAN+rVV10 single point (32 atoms, 36 k-points): 41 s on 16 vCPUs (AMD EPYC).", "Together these used 18 vCPU-minutes."]}}